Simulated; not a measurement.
{"formula": "Rb2HgPdI6", "space_group": "I4/mmm", "property": "electric field gradients and quadrupole couplings", "method": {"name": "r²SCAN+rVV10", "program": "dft", "known_error": "These runs use's own PAW data, which differ from the ground state's."}, "notes": ["The gradients are for atoms at rest. Vzz is the tensor's principal value of largest size. A coupling is the size of eQVzz/h, for the isotope's tabulated quadrupole moment Q (Stone, IAEA, INDC(NDS)-0833, 2021). A site's number counts its element's sites in the structure's order.", "Spin–orbit coupling is left out, which can move the gradients at and beside Hg and I. In our tests it moved some heavy elements' by next to nothing, and Bi's in Bi₂Se₃ by over half.", "We haven't compared a gradient at Hg with measurement, so the known error doesn't cover it."], "caution": "The crystal's structure or ground state is in some doubt; see the notes after the results.", "values": {"sites": {"Rb": {"Vzz_1e21_V_per_m2": -0.36, "asymmetry": 0.0, "isotope": "87Rb", "quadrupole_coupling_size_MHz": 1.17, "highest_NQR_line_MHz": 0.584}, "Hg": {"Vzz_1e21_V_per_m2": -43.5, "asymmetry": 0.0, "Vzz_axis": "along c (towards a neighbouring I)", "isotope": "201Hg", "quadrupole_coupling_size_MHz": 407, "highest_NQR_line_MHz": 204}, "Pd": {"Vzz_1e21_V_per_m2": null}, "I1": {"Vzz_1e21_V_per_m2": 77.2, "asymmetry": 0.0, "isotope": "127I", "quadrupole_coupling_size_MHz": 1284, "highest_NQR_line_MHz": 385}, "I2": {"Vzz_1e21_V_per_m2": 62.1, "asymmetry": 0.05, "isotope": "127I", "quadrupole_coupling_size_MHz": 1033, "highest_NQR_line_MHz": 310}}}, "structure": {"cell": {"a": 8.31, "c": 11.574}, "sites": [["Rb", "4d", 0, 0.5, 0.25], ["Hg", "2a", 0, 0, 0], ["Pd", "2b", 0, 0, 0.5], ["I", "4e", 0, 0, 0.2323], ["I", "8h", 0.2745, 0.2745, 0]], "relaxed_in": "r²SCAN+rVV10", "starting_structure": "a calculated one from the Alexandria database"}, "ground_state": {"method": "r²SCAN+rVV10", "program": "dft", "energy_above_hull_meV_per_atom": 35, "magnetic_order": "none"}, "notes_on_the_results": {"notes": ["In 10²¹ V/m², Vzz comes out as −9.85 (asymmetry 0.00) at Pd. That isn't given as a value, since it's what is left of large parts that cancel, on which our codes have disagreed.", "The remaining notes are on the crystal's structure and ground state.", "In our tests on compounds of Rh, Ir, Pd, Pt or Au with oxygen or a halogen, so narrow a gap in r²SCAN+rVV10 was typically 45 to 65% narrower than HSE06's, which may itself be too wide."]}, "run_times": {"this_property": ["r²SCAN+rVV10 single point with electric field gradients (10 atoms, 5×5×5 k-mesh): 17 s on 4 vCPUs (Intel Xeon)."]}}